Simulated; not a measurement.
{"formula": "C12H8Br2N2O2", "space_group": "P2_1/c", "property": "orbital make-up of the electronic states", "method": {"name": "r²SCAN+rVV10, with Löwdin's projections of the states", "program": "our DFT code", "known_error": "In our tests on 61 crystals, our DFT code and VASP agreed within 0.05 eV on a centre and 1 point on a share nine times in ten, but another choice of orbitals often changes a share by 10 to 60% of itself, and typically moves a centre by 0.1 eV, or by 0.3 for an early metal's d and 0.7 for a metal's p."}, "notes": ["Our DFT code projects the states on free atoms' orbitals, made orthogonal by Löwdin's method, and our own script averages over energy, so counts and shares are approximate.", "A shell's centre is the mean energy of the middle 80% of its filled states, over all its element's atoms, and its marks are the means around their 10% and 90% points. Its count includes its share of the bonds, so a formally empty shell has one too.", "Energies are from the valence-band top, and states are counted down to −12 eV. A shell may have gaps between its marks, so its centre is a mean and needn't be a level. Weight in a distant band can pull a mark far out, and the centre too.", "The shares of the highest filled and the lowest empty state are means over any states that are degenerate with them. Those within 0.3 eV can differ, since a flatter band nearby can outweigh that state.", "The rest of the states lies in shells that aren't named, such as most elements' outer s, or in no orbital, as between the atoms.", "These states are calculated without spin–orbit coupling, which would split Br 4p.", "The remaining notes are on the crystal's structure and ground state.", "In a crystal of molecules, the gap in r²SCAN+rVV10 was typically 35 to 45% narrower than by G₀W₀ in our tests."], "caution": "Some of these results are doubtful; see the notes after them.", "values": {"filled_shells": {"C 2p": {"electrons_per_atom": 2.8, "centre_eV": -5.37, "lower_mark_eV": -10.1, "upper_mark_eV": -1.6}, "H 1s": {"electrons_per_atom": 0.7, "centre_eV": -6.47, "lower_mark_eV": -10.6, "upper_mark_eV": -4.0}, "O 2p": {"electrons_per_atom": 4.5, "centre_eV": -3.56, "lower_mark_eV": -8.5, "upper_mark_eV": -0.4}, "N 2p": {"electrons_per_atom": 2.2, "centre_eV": -7.27, "lower_mark_eV": -10.8, "upper_mark_eV": -2.1}, "Br 4p": {"electrons_per_atom": 5.0, "centre_eV": -2.94, "lower_mark_eV": -6.0, "upper_mark_eV": -1.4}}, "shares_within_0.3_eV_of_the_valence_band_top_percent": {"O 2p": 68, "N 2p": 20, "C 2p": 8, "Br 4p": 1, "the rest": 2}, "shares_within_0.3_eV_of_the_conduction_band_bottom_percent": {"N 2p": 41, "C 2p": 27, "O 2p": 26, "Br 4p": 1, "the rest": 4}, "shares_of_the_highest_filled_state_percent": {"O 2p": 70, "N 2p": 21, "C 2p": 6, "Br 4p": 1, "the rest": 2}, "shares_of_the_lowest_empty_state_percent": {"N 2p": 40, "C 2p": 28, "O 2p": 26, "Br 4p": 1, "the rest": 5}}, "structure": {"cell": {"a": 12.947, "b": 3.746, "c": 12.484, "beta": 103.96}, "sites": [["C", "4e", 0.1298, 0.1037, 0.3668], ["C", "4e", 0.1348, 0.0099, 0.4753], ["C", "4e", 0.2192, 0.0515, 0.3259], ["C", "4e", 0.2264, 0.6278, 0.0445], ["C", "4e", 0.3094, 0.6008, 0.8937], ["C", "4e", 0.315, 0.6891, 1.0029], ["H", "4e", 0.0585, 0.2194, 0.315], ["H", "4e", 0.2168, 0.1288, 0.2419], ["H", "4e", 0.2274, 0.6913, 0.1293], ["H", "4e", 0.3864, 0.6945, 0.5544], ["O", "4e", 0.0583, 0.2351, 0.1093], ["N", "4e", 0.0459, 0.075, 0.5233], ["Br", "4e", 0.4274, 0.7026, 0.8332]], "relaxed_in": "r²SCAN+rVV10", "starting_structure": "a measured one from the Crystallography Open Database"}, "ground_state": {"method": "r²SCAN+rVV10", "program": "our DFT code", "energy_above_hull_meV_per_atom": 491, "magnetic_order": "none"}, "notes_on_the_results": {"notes": ["What a shell has below the lowest energy that is counted, as in the 2s bands of N, O and F, is left out, so its count can be short. That limit may run through a band here, so the marks and centres of C 2p, H 1s and N 2p may depend on it.", "The remaining notes are on the crystal's structure and ground state.", "Another structure of this formula, a measured one (COD 2208827) in space group P2_1/c too, made of separate C₆H₄ONBr molecules, lies 124 meV per atom below the crystal."]}, "run_times": {"this_property": ["Our DFT code, r²SCAN+rVV10 single point with density of states (52 atoms, 63 k-points, 375-point k-mesh for the density of states): 2.5 min on 16 vCPUs (Intel Xeon)."]}}